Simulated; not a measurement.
{"series": "Core levels after adsorption of AlCl3 on hydroxylated (0001) faces of semiconductors", "what_changes": "the compound", "about": "These values are gathered from the members' own records, and the series may have further members that aren't given here. A pair of members is compared in the methods that have both. The methods disagree on it if two put it in opposite orders, each by more than any stated margin, and it's otherwise too close to tell if one is within that margin. Signs are counted likewise. A percentage is null where the mean size is within the margin. Agreement between methods doesn't show that they're right.", "quantities": [{"quantity": "Al 2p3/2 binding energy from the clean face's vacuum level, in eV", "methods_and_checks": ["Plane-wave PAW DFT in VASP 6.6.1, as the difference of total energies with and without a core hole, corrected on a surface for the hole's periodic images. Each functional takes the same structure, which r²SCAN+rVV10 in our DFT code relaxed, mostly from a learned potential's proposal. Each element's binding energies are tied to one measured line, so the functionals' agreement on their size shows little, and it's their changes between members that test them. The runs have a frozen core, and on our test molecules r²SCAN's 2p shifts of Al, Si, P and S were on average 6 to 7% larger than all-electron PySCF's, by up to 0.6 eV, and some metals' were off by as large a share or more. A small shift whose initial- and final-state parts nearly cancel can be off by a larger one. A member with unlike atoms of an element gives the sort that its note names. Unless the quantity names an element, that atom can be of another element from one member to the next, as the one that binds comes first. Outside metals each face has its own zero, its vacuum level, so a change of binding energy between faces includes that of their potentials, and spectra wouldn't show it as it stands. Members can differ in their site and coverage, and their own records have the known errors."], "members": [{"member": "4H-SiC(0001), with one OH on each top Si atom", "note": "2p3/2 of Al in AlCl3, bonded to 3 Cl, and to 3 O of the surface; its sort is unchecked against measurements", "r²SCAN": 79.8, "HSE06": 79.75, "PBEsol": 79.49}, {"member": "AlN(0001), with OH on three in four of the top Al atoms and H₂O on the rest", "note": "2p3/2 of Al in AlCl3, bonded to 3 Cl, and to 3 O of the surface; its own record has a doubt; its sort is unchecked against measurements", "r²SCAN": 79.34, "HSE06": 79.27, "PBEsol": 79.02}, {"member": "hydroxylated wurtzite ZnO(0001), with 5.6 bridging OH per nm²", "note": "2p3/2 of Al in AlCl3, bonded to 3 Cl, and to 2 O of the surface; its own record has a doubt; its sort is unchecked against measurements", "r²SCAN": 77.89, "HSE06": 77.84, "PBEsol": 77.64}], "agreement": {"margin": 0.1, "all methods": {"on_each_member's_sign": {"agree": 3, "disagree": 0}, "on_each_pair's_order": {"agree": 3, "disagree": 0}}, "HSE06 against r²SCAN": {"on_each_member's_sign": {"agree": 3, "disagree": 0}, "on_each_pair's_order": {"agree": 3, "disagree": 0}, "mean_difference": -0.0567, "mean_absolute_difference_as_percent_of_the_mean_size": 0.1, "mean_absolute_difference_in_changes_between_members_as_percent_of_their_mean_size": 1.0}, "PBEsol against r²SCAN": {"on_each_member's_sign": {"agree": 3, "disagree": 0}, "on_each_pair's_order": {"agree": 3, "disagree": 0}, "mean_difference": -0.293, "mean_absolute_difference_as_percent_of_the_mean_size": 0.4, "mean_absolute_difference_in_changes_between_members_as_percent_of_their_mean_size": 3.7}}}, {"quantity": "shift from free AlCl3's Al bonded to 3 Cl, in eV", "methods_and_checks": ["Plane-wave PAW DFT in VASP 6.6.1, as the difference of total energies with and without a core hole, corrected on a surface for the hole's periodic images. Each functional takes the same structure, which r²SCAN+rVV10 in our DFT code relaxed, mostly from a learned potential's proposal. Each element's binding energies are tied to one measured line, so the functionals' agreement on their size shows little, and it's their changes between members that test them. The runs have a frozen core, and on our test molecules r²SCAN's 2p shifts of Al, Si, P and S were on average 6 to 7% larger than all-electron PySCF's, by up to 0.6 eV, and some metals' were off by as large a share or more. A small shift whose initial- and final-state parts nearly cancel can be off by a larger one. A member with unlike atoms of an element gives the sort that its note names. Unless the quantity names an element, that atom can be of another element from one member to the next, as the one that binds comes first. Outside metals each face has its own zero, its vacuum level, so a change of binding energy between faces includes that of their potentials, and spectra wouldn't show it as it stands. Members can differ in their site and coverage, and their own records have the known errors."], "members": [{"member": "4H-SiC(0001), with one OH on each top Si atom", "note": "2p3/2 of Al in AlCl3, bonded to 3 Cl, and to 3 O of the surface; counted from free AlCl3's Al bonded to 3 Cl; its sort is unchecked against measurements", "r²SCAN": -2.84, "HSE06": -2.89, "PBEsol": -2.92}, {"member": "AlN(0001), with OH on three in four of the top Al atoms and H₂O on the rest", "note": "2p3/2 of Al in AlCl3, bonded to 3 Cl, and to 3 O of the surface; counted from free AlCl3's Al bonded to 3 Cl; its own record has a doubt; its sort is unchecked against measurements", "r²SCAN": -3.3, "HSE06": -3.36, "PBEsol": -3.38}, {"member": "hydroxylated wurtzite ZnO(0001), with 5.6 bridging OH per nm²", "note": "2p3/2 of Al in AlCl3, bonded to 3 Cl, and to 2 O of the surface; counted from free AlCl3's Al bonded to 3 Cl; its own record has a doubt; its sort is unchecked against measurements", "r²SCAN": -4.75, "HSE06": -4.8, "PBEsol": -4.76}], "agreement": {"margin": 0.1, "all methods": {"on_each_member's_sign": {"agree": 3, "disagree": 0}, "on_each_pair's_order": {"agree": 3, "disagree": 0}}, "HSE06 against r²SCAN": {"on_each_member's_sign": {"agree": 3, "disagree": 0}, "on_each_pair's_order": {"agree": 3, "disagree": 0}, "mean_difference": -0.0533, "mean_absolute_difference_as_percent_of_the_mean_size": 1.5, "mean_absolute_difference_in_changes_between_members_as_percent_of_their_mean_size": 0.5}, "PBEsol against r²SCAN": {"on_each_member's_sign": {"agree": 3, "disagree": 0}, "on_each_pair's_order": {"agree": 3, "disagree": 0}, "mean_difference": -0.0567, "mean_absolute_difference_as_percent_of_the_mean_size": 1.6, "mean_absolute_difference_in_changes_between_members_as_percent_of_their_mean_size": 3.7}}}, {"quantity": "Cl 2p3/2 binding energy from the clean face's vacuum level, in eV", "methods_and_checks": ["Plane-wave PAW DFT in VASP 6.6.1, as the difference of total energies with and without a core hole, corrected on a surface for the hole's periodic images. Each functional takes the same structure, which r²SCAN+rVV10 in our DFT code relaxed, mostly from a learned potential's proposal. Each element's binding energies are tied to one measured line, so the functionals' agreement on their size shows little, and it's their changes between members that test them. The runs have a frozen core, and on our test molecules r²SCAN's 2p shifts of Al, Si, P and S were on average 6 to 7% larger than all-electron PySCF's, by up to 0.6 eV, and some metals' were off by as large a share or more. A small shift whose initial- and final-state parts nearly cancel can be off by a larger one. A member with unlike atoms of an element gives the sort that its note names. Unless the quantity names an element, that atom can be of another element from one member to the next, as the one that binds comes first. Outside metals each face has its own zero, its vacuum level, so a change of binding energy between faces includes that of their potentials, and spectra wouldn't show it as it stands. Members can differ in their site and coverage, and their own records have the known errors."], "members": [{"member": "4H-SiC(0001), with one OH on each top Si atom", "note": "2p3/2 of Cl in AlCl3, bonded to Al; its sort is unchecked against measurements", "r²SCAN": 202.81, "HSE06": 202.78, "PBEsol": 202.89}, {"member": "AlN(0001), with OH on three in four of the top Al atoms and H₂O on the rest", "note": "2p3/2 of Cl in AlCl3, bonded to Al; its own record has a doubt; its sort is unchecked against measurements", "r²SCAN": 202.63, "HSE06": 202.59, "PBEsol": 202.7}, {"member": "hydroxylated wurtzite ZnO(0001), with 5.6 bridging OH per nm²", "note": "2p3/2 of Cl in AlCl3, bonded to Al, and to Zn of the surface; the mean of 1 at 201.35 and 1 at 202.11 in r²SCAN; its own record has a doubt; its sort is unchecked against measurements", "r²SCAN": 201.73, "HSE06": 201.69, "PBEsol": 201.78}], "agreement": {"margin": 0.1, "all methods": {"on_each_member's_sign": {"agree": 3, "disagree": 0}, "on_each_pair's_order": {"agree": 3, "disagree": 0}}, "HSE06 against r²SCAN": {"on_each_member's_sign": {"agree": 3, "disagree": 0}, "on_each_pair's_order": {"agree": 3, "disagree": 0}, "mean_difference": -0.0367, "mean_absolute_difference_as_percent_of_the_mean_size": 0.0, "mean_absolute_difference_in_changes_between_members_as_percent_of_their_mean_size": 0.9}, "PBEsol against r²SCAN": {"on_each_member's_sign": {"agree": 3, "disagree": 0}, "on_each_pair's_order": {"agree": 3, "disagree": 0}, "mean_difference": 0.0667, "mean_absolute_difference_as_percent_of_the_mean_size": 0.0, "mean_absolute_difference_in_changes_between_members_as_percent_of_their_mean_size": 2.8}}}, {"quantity": "shift from free AlCl3's Cl bonded to Al, in eV", "methods_and_checks": ["Plane-wave PAW DFT in VASP 6.6.1, as the difference of total energies with and without a core hole, corrected on a surface for the hole's periodic images. Each functional takes the same structure, which r²SCAN+rVV10 in our DFT code relaxed, mostly from a learned potential's proposal. Each element's binding energies are tied to one measured line, so the functionals' agreement on their size shows little, and it's their changes between members that test them. The runs have a frozen core, and on our test molecules r²SCAN's 2p shifts of Al, Si, P and S were on average 6 to 7% larger than all-electron PySCF's, by up to 0.6 eV, and some metals' were off by as large a share or more. A small shift whose initial- and final-state parts nearly cancel can be off by a larger one. A member with unlike atoms of an element gives the sort that its note names. Unless the quantity names an element, that atom can be of another element from one member to the next, as the one that binds comes first. Outside metals each face has its own zero, its vacuum level, so a change of binding energy between faces includes that of their potentials, and spectra wouldn't show it as it stands. Members can differ in their site and coverage, and their own records have the known errors."], "members": [{"member": "4H-SiC(0001), with one OH on each top Si atom", "note": "2p3/2 of Cl in AlCl3, bonded to Al; counted from free AlCl3's Cl bonded to Al; its sort is unchecked against measurements", "r²SCAN": -3.62, "HSE06": -3.65, "PBEsol": -3.55}, {"member": "AlN(0001), with OH on three in four of the top Al atoms and H₂O on the rest", "note": "2p3/2 of Cl in AlCl3, bonded to Al; counted from free AlCl3's Cl bonded to Al; its own record has a doubt; its sort is unchecked against measurements", "r²SCAN": -3.8, "HSE06": -3.84, "PBEsol": -3.75}, {"member": "hydroxylated wurtzite ZnO(0001), with 5.6 bridging OH per nm²", "note": "2p3/2 of Cl in AlCl3, bonded to Al, and to Zn of the surface; the mean of 1 at -5.08 and 1 at -4.32 in r²SCAN; counted from free AlCl3's Cl bonded to Al; its own record has a doubt; its sort is unchecked against measurements", "r²SCAN": -4.7, "HSE06": -4.74, "PBEsol": -4.66}], "agreement": {"margin": 0.1, "all methods": {"on_each_member's_sign": {"agree": 3, "disagree": 0}, "on_each_pair's_order": {"agree": 3, "disagree": 0}}, "HSE06 against r²SCAN": {"on_each_member's_sign": {"agree": 3, "disagree": 0}, "on_each_pair's_order": {"agree": 3, "disagree": 0}, "mean_difference": -0.0367, "mean_absolute_difference_as_percent_of_the_mean_size": 0.9, "mean_absolute_difference_in_changes_between_members_as_percent_of_their_mean_size": 0.9}, "PBEsol against r²SCAN": {"on_each_member's_sign": {"agree": 3, "disagree": 0}, "on_each_pair's_order": {"agree": 3, "disagree": 0}, "mean_difference": 0.0533, "mean_absolute_difference_as_percent_of_the_mean_size": 1.3, "mean_absolute_difference_in_changes_between_members_as_percent_of_their_mean_size": 2.8}}}]}